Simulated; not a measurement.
{"formula": "C18H14MnN8O4", "space_group": "P-1", "property": "lattice thermal conductivity", "of": {"temperature_K": 600}, "method": {"name": "the phonons' Boltzmann equation with three-phonon, four-phonon and isotope scattering but none by spins, and wave-like tunnelling between branches, on forces from r²SCAN+rVV10", "program": "The DFT code, phono3py 4.13 and FourPhonon 1.3, with our own scripts for the force constants", "known_error": "In our tests near 300 K, some in PBEsol, crystals that were too anharmonic for this method or had imaginary modes came out at 0.3 to 4 times the measured value."}, "notes": ["The forces are those of the ferromagnetic state that was calculated, at 0 K. Heat that the spins carry is left out, and so is their scattering of phonons. That scattering would lower the lattice's part, above all where the spins are disordered. In our test at 300 K, MnF₂, MnO and MnTe, and NiO and Fe₂O₃ with a U, came out at 0.7 to 1.4 times their measured conductivities, but Cr₂O₃ at 3.4 times.", "An element's sites are numbered in the order in which the structure lists them.", "Wavevectors q are in the reciprocal axes of the conventional cell.", "The remaining notes are on the crystal's structure and ground state.", "Without a U, the gap in r²SCAN+rVV10 of a compound with moments on an open d shell can be several times too narrow.", "r²SCAN+rVV10 can choose the wrong magnetic order, or give one to a crystal that really has none."], "caution": "Some of these results are doubtful; see the notes after them.", "structure": {"cell": {"a": 8.066, "b": 8.013, "c": 9.123, "alpha": 85.81, "beta": 70.74, "gamma": 68.36}, "sites": [["Mn", "1a", 0, 0, 0], ["C", "2i", 0.0981, 0.4925, 0.6945], ["C", "2i", 0.1852, 0.5665, 0.0523], ["C", "2i", 0.2358, 0.3187, 0.2315], ["C", "2i", 0.2649, 0.5279, 0.5831], ["C", "2i", 0.2849, 0.3921, 0.0843], ["C", "2i", 0.2858, 0.0853, 0.4144], ["C", "2i", 0.36, 0.1656, 0.2791], ["C", "2i", 0.4433, 0.298, 0.9575], ["C", "2i", 0.4471, 0.9106, 0.8007], ["O", "2i", 0.055, 0.0254, 0.2135], ["O", "2i", 0.0699, 0.3894, 0.3402], ["N", "2i", 0.1076, 0.7086, 0.0169], ["N", "2i", 0.2215, 0.0205, 0.5255], ["N", "2i", 0.2863, 0.9756, 0.8656], ["N", "2i", 0.4297, 0.7717, 0.1521], ["H", "2i", 0.0408, 0.9879, 0.6914], ["H", "2i", 0.0805, 0.5235, 0.8141], ["H", "2i", 0.1091, 0.3542, 0.6809], ["H", "2i", 0.1766, 0.9369, 0.214], ["H", "2i", 0.2552, 0.6646, 0.6015], ["H", "2i", 0.2763, 0.5078, 0.4627], ["H", "2i", 0.3925, 0.4332, 0.6026]], "relaxed_in": "r²SCAN+rVV10", "starting_structure": "a measured one from the Crystallography Open Database"}, "values": {"conductivity_W_per_m_K": null}, "ground_state": {"method": "r²SCAN+rVV10", "program": "dft", "energy_above_hull_meV_per_atom": 344, "magnetic_order": "ferromagnetic", "kind_of_order_is_decided_in_this_method": false}, "notes_on_the_results": {"notes": ["The conductivity isn't settled, since at 600 K the calculated widths of its phonons are on average 64.3% of their frequencies, counting none as over 100%, and we trust this perturbation theory only up to 8%. Without four-phonon scattering, whose calculated rates are unsure once they are so high, the mean width would be 8.8%. The fitted force constants give no imaginary phonon.", "The mesh of phonons is too coarse for it. Much of the heat would pass by tunnelling between modes, which this method overestimates in a crystal of weakly bound layers, chains or molecules. The solution itself came to 3.94 W/(m K), as a mean over directions. That and the figures below may be far off, and count as no values. In our tests, crystals that were too anharmonic mostly came out at 0.4 to 0.9 times their measured conductivities, but CuI at 4 times. The force constants were fitted to the forces in 142 randomly displaced supercells, with Born charges found by perturbation theory with PBEsol+U, on the crystal as relaxed in that, with a U of 3.9 eV on Mn.", "By direction, the solution came to 2.80 W/(m K) along a, 3.87 along b and 4.49 along c, and its principal values are 2.66, 4.41 and 4.74. The lowest lies 16° from a. The lowest isn't settled, since much of it is tunnelling between modes, which this method overestimates across weakly bound layers or chains. The middle principal value, 4.41, may be too high, since 99% of it is tunnelling between modes, which this method overestimates across weakly bound chains or molecules.", "The heat capacity is 2.43 MJ/(m³ K). In displacements as large as classical thermal motion's, the cubic forces are 22% of the harmonic ones. The strongest bonds set that figure, which says little of a loosely held atom. Over all the modes, most of which carry little heat, the phonons' widths are on average 64.3% of their frequencies, and would be 8.8% without four-phonon scattering. Four-phonon collisions make 75% of the scattering of those that carry the heat.", "Half of the heat is carried by phonons below 27 cm⁻¹, and nine tenths below 123, in a spectrum that reaches 3527 and whose widest gap runs from 2297 to 3034. Half is carried by free paths of over 0.38 nm, in modes that hold 0.39% of the heat capacity. Half is carried by phonons that are faster than 1.9 km/s, and half by those that live longer than 0.21 ps. These medians follow whichever modes still carry the heat, so more scattering can raise them.", "By frequency, in steps of 50 cm⁻¹ from zero, the shares of the heat are 75, 13, 3, 2, 1, 0 and 2%, with 4% above 350. By branch, counted from the lowest at each wavevector, the first 6 carry 30, 32, 9, 5, 3 and 2%, and the other 129 together 19%.", "These are the 8 modes with the largest shares of the heat on this mesh of 125 wavevectors, each with its number of equivalent wavevectors, its frequency, speed and lifetime, and their joint share: branch 2 at q = (0, 1/5, 0), ×2, 17 cm⁻¹, 2.2 km/s, 1.3 ps, 8.1%; branch 1 at q = (1/5, 1/5, 1/5), ×2, 13 cm⁻¹, 2.0 km/s, 1.3 ps, 6.5%; branch 1 at q = (0, 1/5, 0), ×2, 12 cm⁻¹, 1.9 km/s, 1.3 ps, 5.8%; branch 2 at q = (1/5, 0, 1/5), ×2, 27 cm⁻¹, 2.5 km/s, 0.70 ps, 5.0%; branch 1 at q = (1/5, 0, 0), ×2, 16 cm⁻¹, 1.8 km/s, 1.2 ps, 4.5%; branch 2 at q = (1/5, 0, 0), ×2, 23 cm⁻¹, 2.5 km/s, 0.46 ps, 3.3%; branch 2 at q = (1/5, 1/5, 0), ×2, 23 cm⁻¹, 2.7 km/s, 0.34 ps, 2.9%; branch 1 at q = (2/5, 1/5, 0), ×2, 27 cm⁻¹, 2.5 km/s, 0.33 ps, 1.8%. The modes nearest Γ also stand for the longer waves that the mesh misses, so their shares, and those of the lowest frequencies, depend on the mesh. The four-phonon rates are sampled at random, so the lifetime and share of a mode that is scattered mostly that way can be far off.", "It would be 4% higher without four-phonon scattering, the same with one isotope of each element, and the same by relaxation times. Tunnelling between modes gives 100% of it, or 3.9 W/(m K), which is left out of the shares of the heat above. In grains of 100 nm, whose walls scatter every phonon, it is 3.94 W/(m K), or 100% as much. That includes 3.9 W/(m K) of tunnelling, which was calculated again with the walls' scattering added to the modes' widths. Of the heat in those grains, tunnelling aside, half is carried below 27 cm⁻¹ and nine tenths below 124, and the lowest three branches carry 71%. Tunnelling isn't calculated again for the mean values without four-phonon scattering and with one isotope of each element, but is held at 3.9 W/(m K).", "By the fitted force constants, the lowest optical mode at Γ is 43 cm⁻¹, with 44% of its kinetic energy on N (20% on N3), 41% on C and 13% on O; and the lowest mode of the waves that double the cell, at q = (0, 1/2, 1/2), is 16 cm⁻¹, with 48% of its kinetic energy on C, 30% on N (12% on N1 and 11% on N2) and 17% on O. Under 40 cm⁻¹ the fit can be off by tens of cm⁻¹, and can hide a weak instability. A mode can be low because its atoms are heavy, so these shares needn't show which atom is held most loosely.", "At 600 K its phonons are strongly damped. Heat then also shifts their frequencies, which is left out, and can change the value by a third or more. The widths and the four-phonon share may be too high, and the conductivity too low, since the crystal has stiff bonds, with phonons up to 3527 cm⁻¹, and where such bonds swing, as in a molecular ion, this method can overstate four-phonon scattering. Hydrogen's zero-point motion is large, and its effect on the force constants is left out. In our test, r²SCAN gave LiH 1.5 times its measured conductivity, and NaH 3 times a pressed pellet's.", "In its harmonic spectrum, by frozen waves, a mode at Γ or on the zone's boundary is too soft, beside the calculation's noise, to be sure of its frequency or that it's real.", "The remaining notes are on the crystal's structure and ground state.", "Its volume ends 8% smaller than in the measured structure from which it began. The calculation leaves out thermal and zero-point expansion.", "The magnetic order is undecided, since the lowest states are too close to rank with confidence. The spins lie 8.0 Å or more apart and hardly couple, so they would be paramagnetic at all but the lowest temperatures.", "The gap depends on the order: in r²SCAN+rVV10 and on the same k-points, another state, with opposed spins and no net moment, has a gap that is 0.07 eV wider."]}, "run_times": {"this_property": ["Drawing of randomly displaced supercells: 16 s on 4 vCPUs (AMD EPYC).", "r²SCAN+rVV10 single point, 146 runs (spin-polarised): from 7 s (135 atoms, 2 k-points) to 1.9 min (225 atoms, 4 k-points) on 16 vCPUs, summing to 83 min.", "PBEsol+U single point (45 atoms, 18 k-points, spin-polarised): 10 s on 16 vCPUs (Intel Xeon).", "PBEsol+U relaxation, 3 runs (45 atoms, spin-polarised): from 24 s (18 k-points, 2 steps) to 1.9 min (18 k-points, 22 steps) on 16 vCPUs (Intel Xeon), summing to 3.1 min.", "PBEsol+U single point with band energies, 2 runs (45 atoms, 72 k-points, spin-polarised): 72 s (bands at 78 k-points) and 74 s (bands at 54 k-points) on 16 vCPUs (Intel Xeon).", "PBEsol+U DFPT permittivity and Born charges with their ground state (45 atoms, 36 k-points, further k-points of its own for the field's response, spin-polarised): 3.4 min on 16 vCPUs (Intel Xeon).", "phono3py and FourPhonon, phonon Boltzmann transport with three-phonon scattering and randomly sampled four-phonon processes, after a fit of force constants to given forces (45 atoms, 125 three-phonon q-points): 84 min on 16 vCPUs (AMD EPYC).", "Together these used 47 vCPU-hours."]}}